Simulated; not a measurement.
{"formula": "Cs3NaZn2Sn2", "space_group": "Pm", "property": "effective masses", "method": {"name": "r²SCAN without spin–orbit coupling or phonons, as the bare bands' conductivity masses, averaged over each edge's carriers at 300 K", "program": "The DFT code and BoltzTraP2 26.3.1", "known_error": "In our tests against HSE06 with spin–orbit coupling, r²SCAN's mean masses were 8% off for the electrons of 12 semiconductors and 13% off for the holes of nine, which were mostly too light."}, "notes": ["A carrier's mass is the harmonic mean over directions.", "The distance to the next band is the least at one k-point, among the states within 0.1 eV of the edge.", "Coordinates of k are in the reciprocal axes of the conventional cell."], "caution": "The crystal's structure or ground state is in some doubt; see the notes after the results.", "structure": {"cell": {"a": 6.888, "b": 6.237, "c": 7.807, "beta": 105.14}, "sites": [["Cs", "1a", 0, 0, 0], ["Cs", "1a", 0.3725, 0, 0.6992], ["Cs", "1b", 0.1301, 0.5, 0.3613], ["Na", "1b", 0.7363, 0.5, 0.6507], ["Zn", "2c", 0.5912, 0.2322, 0.2186], ["Sn", "1a", 0.8052, 0, 0.4728], ["Sn", "1b", 0.4516, 0.5, 0.9635]], "relaxed_in": "r²SCAN", "starting_structure": "a calculated one from the Open Quantum Materials Database"}, "values": {"electron_mass_mₑ": 0.8, "electron_masses_by_direction_mₑ": {"along b": 0.42, "at 3° from the normal to the bc plane": 0.86, "at 3° from c": 5.5}, "electron_density_of_states_mass_mₑ": 1.6, "effective_density_of_conduction_states_at_300_K_per_cm3": 5.2e+19, "conduction_bottom_at": "near k = (0.07, 0, 0.2)", "distance_to_the_next_conduction_band_eV": 0.52, "hole_mass_mₑ": 1.7, "hole_masses_by_direction_mₑ": {"at 7° from c": 1.3, "along b": 1.6, "at 7° from the normal to the bc plane": 2.6}, "hole_density_of_states_mass_mₑ": 2.0, "effective_density_of_valence_states_at_300_K_per_cm3": 7.3e+19, "valence_top_at": "zone-boundary point k = (0, 0, 0.5)", "distance_to_the_next_valence_band_eV": 0.48}, "ground_state": {"method": "r²SCAN", "program": "dft", "energy_above_hull_meV_per_atom": 46, "magnetic_order": "none"}, "notes_on_the_results": {"notes": ["The remaining notes are on the crystal's structure and ground state.", "The crystal's relaxation moved far from the starting structure.", "In r²SCAN, a gap as narrow as this crystal's is often half the real one, or less."]}, "run_times": {"this_property": ["r²SCAN single point with band energies, 2 runs (8 atoms, 72 k-points): 18 s (bands at 2 k-points) and 51 s (bands at 55 k-points) on 4 vCPUs (Intel Xeon).", "r²SCAN single point with band energies, 4 runs (8 atoms, 72 k-points): from 18 s (bands at 267 k-points) to 43 s (bands at 320 k-points) on 16 vCPUs (Intel Xeon), summing to 2.0 min.", "BoltzTraP2, band interpolation and Boltzmann transport (8 atoms, 3 bands, 561 irreducible k-points): 6 s on 4 vCPUs (AMD EPYC).", "Together these used 37 vCPU-minutes."]}}